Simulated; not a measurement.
{"formula": "Y6ZnBi2", "space_group": "P-62m", "property": "orbital make-up of the electronic states", "method": {"name": "r²SCAN+rVV10, with Löwdin's projections of the states", "program": "our DFT code", "known_error": "In our tests on 61 crystals, our DFT code and VASP agreed within 0.05 eV on a centre and 1 point on a share nine times in ten, but another choice of orbitals often changes a share by 10 to 60% of itself, and typically moves a centre by 0.1 eV, or by 0.3 for an early metal's d and 0.7 for a metal's p."}, "notes": ["Our DFT code projects the states on free atoms' orbitals, made orthogonal by Löwdin's method, and our own script averages over energy, so counts and shares are approximate.", "A shell's centre is the mean energy of the middle 80% of its filled states, over all its element's atoms, and its marks are the means around their 10% and 90% points. Its count includes its share of the bonds, so a formally empty shell has one too.", "In our tests against measurement (in arXiv:1505.05245 and arXiv:2007.11150), r²SCAN put the d states of Zn and Cd 1.6 to 3.2 eV too high.", "Energies are from the Fermi level, and states are counted down to −17 eV. A shell may have gaps between its marks, so its centre is a mean and needn't be a level. Weight in a distant band can pull a mark far out, and the centre too.", "Densities of states are of both spins, and are converged to about 5%, except beside narrow peaks and in dips. Those at the Fermi level are averaged over about 0.1 eV, so beside a steep edge they take in its tail.", "The rest of the states lies in shells that aren't named, such as most elements' outer s, or in no orbital, as between the atoms. Most metals' empty p shells aren't projected on, so their neighbours' counts and shares take in part of that weight.", "The d shell of Y is wide enough to take in part of the neighbours' states, so its weight in the filled states and at the Fermi level can be too high.", "These states are calculated without spin–orbit coupling, which would split Bi 6p.", "The remaining notes are on the crystal's structure and ground state.", "r²SCAN+rVV10 can give a metal moments that are too large, or that the real one lacks, and can choose the wrong order."], "structure": {"cell": {"a": 8.295, "c": 4.316}, "sites": [["Y", "3f", 0.4071, 0, 0], ["Y", "3g", 0.7604, 0, 0.5], ["Zn", "1a", 0, 0, 0], ["Bi", "2d", "1/3", "2/3", 0.5]], "relaxed_in": "r²SCAN+rVV10", "starting_structure": "a calculated one from the Alexandria database"}, "values": {"filled_shells": {"Y 4d": {"electrons_per_atom": 2.2, "centre_eV": -1.68, "lower_mark_eV": -4.9, "upper_mark_eV": -0.4}, "Zn 3d": {"electrons_per_atom": 9.9, "centre_eV": -7.0, "lower_mark_eV": -7.1, "upper_mark_eV": -6.9}, "Bi 6s": {"electrons_per_atom": 1.6, "centre_eV": -11.55, "lower_mark_eV": -11.8, "upper_mark_eV": -10.7}, "Bi 6p": {"electrons_per_atom": 3.8, "centre_eV": -3.18, "lower_mark_eV": -4.3, "upper_mark_eV": -1.6}}, "states_at_the_fermi_level_per_eV_per_atom": 0.38, "mean_states_per_eV_per_atom_in_ranges_from_the_fermi_level": {"−1.5 to 0 eV": 0.72, "−0.3 to 0 eV": 0.4, "0 to 0.3 eV": 0.75, "0 to 1.5 eV": 0.88}, "shares_at_the_fermi_level_percent": {"Y 4d": 87, "Bi 6p": 4, "the rest": 8}, "states_at_the_fermi_level_per_eV_per_atom_of_its_element": {"Y 4d": 0.5, "Zn 3d": 0.01, "Bi 6s": 0.003, "Bi 6p": 0.065}}, "ground_state": {"method": "r²SCAN+rVV10", "program": "our DFT code", "energy_above_hull_meV_per_atom": 0, "magnetic_order": "ferromagnetic"}, "notes_on_the_results": {"notes": ["Within 1.5 eV of the Fermi level the density of states, per eV and atom and averaged over about 0.1 eV, is highest (1.26) at −1.00 eV. It stays above half of that from −1.33 to −0.73 eV. Within 1.5 eV of the Fermi level it is lowest (0.37) at −0.05 eV."]}, "run_times": {"this_property": ["Our DFT code, r²SCAN+rVV10 single point with density of states (9 atoms, 200 k-points, 1,215-point k-mesh for the density of states, spin-polarised): 66 s on 16 vCPUs (AMD EPYC)."]}}